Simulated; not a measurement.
{"formula": "LaNi2Ir", "space_group": "R3m", "property": "electric field gradients and quadrupole couplings", "method": {"name": "r²SCAN", "program": "our DFT code", "known_error": "These runs use's own PAW data, which differ from the ground state's."}, "notes": ["The gradients are for atoms at rest. Vzz is the tensor's principal value of largest size. A coupling is the size of eQVzz/h, for the isotope's tabulated quadrupole moment Q (Stone, IAEA, INDC(NDS)-0833, 2021). A site's number counts its element's sites in the structure's order.", "Spin–orbit coupling is left out, which can move the gradients at and beside Ir. In our tests it moved some heavy elements' by next to nothing, and Bi's in Bi₂Se₃ by over half."], "caution": "Some of these results are doubtful; see the notes after them.", "structure": {"cell": {"a": 4.234, "c": 14.585}, "sites": [["La", "3a", 0, 0, 0], ["Ni", "3a", 0, 0, 0.1814], ["Ni", "3a", 0, 0, 0.4886], ["Ir", "3a", 0, 0, 0.8132]], "relaxed_in": "r²SCAN", "starting_structure": "a calculated one from the Alexandria database"}, "values": {"sites": {"La": {"Vzz_1e21_V_per_m2": -10.0, "asymmetry": 0.0, "isotope": "139La", "quadrupole_coupling_size_MHz": 49.9, "highest_NQR_line_MHz": 10.7}, "Ni1": {"Vzz_1e21_V_per_m2": 3.06, "asymmetry": 0.0, "isotope": "61Ni", "quadrupole_coupling_size_MHz": 12.0, "highest_NQR_line_MHz": 5.99}, "Ni2": {"Vzz_1e21_V_per_m2": -4.03, "asymmetry": 0.0, "isotope": "61Ni", "quadrupole_coupling_size_MHz": 15.8, "highest_NQR_line_MHz": 7.88}, "Ir": {"Vzz_1e21_V_per_m2": 30.7, "asymmetry": 0.0, "Vzz_axis": "along c (towards a neighbouring La)", "isotope": "191Ir", "quadrupole_coupling_size_MHz": 605, "highest_NQR_line_MHz": 303}}}, "ground_state": {"method": "r²SCAN", "program": "our DFT code", "energy_above_hull_meV_per_atom": 80, "magnetic_order": "none"}, "notes_on_the_results": {"notes": ["By Löwdin's projections in our DFT code, Ir's d orbitals hold 8.07 electrons, and dxy + dx²−y² − (dxz + dyz)/2 − dz² is −0.31, with z along the axis of Vzz. These counts move charge from anions to cations, so they compare only between sites with like neighbours, and to about 0.03 electron. A positive imbalance makes Vzz more positive, but uneven p orbitals, which aren't counted, often outweigh it.", "The gradient at Ir is less sure than the known error says.", "The gradient at Ni1 and Ni2 is less sure than the known error says. In our repeats of gradients over 0.3 × 10²¹ V/m² that passed our other checks, our DFT code's and VASP's sizes differed by over a quarter at 17 of 48 sites of Ni, against 4% of the sites of most other elements.", "At La, Ni1 and Ni2, a coarser mesh of k-points may change the gradient by up to a quarter, or by 0.04 × 10²¹ V/m² where it is small."]}, "run_times": {"this_property": ["Our DFT code, r²SCAN single point with electric field gradients (4 atoms, 15,680 k-points): 6.4 min on 4 vCPUs (Intel Xeon).", "Our DFT code, r²SCAN single point with electric field gradients on a coarser k-mesh as a check (4 atoms, 5,600 k-points): 2.6 min on 4 vCPUs (Intel Xeon).", "Our DFT code, r²SCAN single point (4 atoms, 3,125 k-points): 65 s on 4 vCPUs (Intel Xeon).", "Together these used 40 vCPU-minutes."]}}